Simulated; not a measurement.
{"formula": "La2Ni2Zn", "space_group": "Immm", "property": "electron–phonon coupling and superconductivity", "method": {"name": "Harmonic phonons and their coupling to the electrons by linear response in r²SCAN, without spin–orbit coupling, and then the isotropic Eliashberg equations, with an assumed μ* of 0.13, the conventional value (arXiv:cond-mat/9604124), which we take at the phonons' root mean square energy", "program": "dft", "known_error": "In our tests on 39 superconductors it gave 0.3 to 5.5 times the measured transition temperature, and typically 1.3 times, on 20 its λ was typically 1.5 times the value inferred from experiment, and a few metals that hardly superconduct, or don't, got transitions of up to 12 K."}, "notes": ["The mesh of phonons stands for a supercell 12 Å wide. The electrons' smearing of 0.4 eV, with which the phonons were calculated, can hide a weak charge-density wave. For the sums over the Fermi surface, the phonons and their coupling were interpolated onto a much denser mesh.", "Spin fluctuations are left out, and if they are strong here they would lower the transition, or remove it.", "In our test, V and two compounds of Ni got three to five times their measured transitions, and other crystals that are rich in V, Cr or Ni may too.", "Our own script gets the gap at 0 K, which is Δ and not 2Δ, from the isotropic transition by Mitrović's fit, the coherence length from that gap, and the penetration depth from λ and the plasma energy, as means over directions for a crystal without defects."], "caution": "Some of these results are doubtful; see the notes after them.", "structure": {"cell": {"a": 4.41, "b": 5.48, "c": 8.415}, "sites": [["La", "4i", 0, 0, 0.3033], ["Ni", "4g", 0, 0.2473, 0], ["Zn", "2b", 0, 0.5, 0.5]], "relaxed_in": "r²SCAN", "starting_structure": "a calculated one from the Materials Project"}, "values": {"electron_phonon_coupling_lambda": 0.77, "lambda_by_the_element_that_moves": {"La": 0.4, "Ni": 0.29, "Zn": 0.08}, "three_lowest_branches_share_of_lambda_percent": 41, "most_strongly_coupled_share_of_the_zone_that_gives_half_of_lambda_percent": 41, "superconducting_temperature_K": 3.4, "superconducting_temperature_at_other_mu_star_K": {"0.10": 4.4, "0.16": 2.5}, "superconducting_temperature_anisotropic_K": 3.7, "superconducting_temperature_by_mcmillans_formula_K": 3.6, "superconducting_temperature_by_allen_and_dynes_formula_K": 3.8, "superconducting_gap_meV": 0.54, "gap_spread_percent": 48, "london_penetration_depth_nm": 77, "coherence_length_nm": 73, "sommerfeld_coefficient_with_phonon_enhancement_mJ_per_K2_per_mol_of_formula_units": 17, "states_of_both_spins_at_fermi_level_per_eV_per_atom": 0.82, "plasma_energy_eV": 3.4, "root_mean_square_fermi_speed_1e6_m_per_s": 0.33, "coupling_weighted_logarithmic_mean_phonon_energy_meV": 9.0, "coupling_weighted_root_mean_square_phonon_energy_meV": 11, "lambda_times_mean_square_phonon_energy_meV2": 89, "phonon_energy_below_which_half_of_lambda_lies_meV": 9.2, "highest_phonon_energy_meV": 22}, "ground_state": {"method": "r²SCAN", "program": "dft", "energy_above_hull_meV_per_atom": 3, "magnetic_order": "none"}, "notes_on_the_results": {"notes": ["The density of states is averaged over much less than 0.1 eV, and a mean over that range differs from it.", "The anisotropic transition temperature is from equations that let the gap vary over the Fermi surface, and follow the density of states away from the Fermi level. At a quarter of that temperature, the middle 90% of the states at the Fermi level have gaps of 0.45 to 0.72 meV, a spread of 48% of their mean.", "With an eighth of the points on the mesh for the Fermi surface, λ comes out within 1%, and the transition within 0.1 K. The full mesh's density of states is within 3% of the converged one. The phonons' own mesh wasn't refined. At q = (0, 0.5, 0.5) and q = (0.5, 0, 0.5) in the reciprocal axes of the cell that is given, where a distortion would double the primitive cell, the phonons are merely interpolated, so an instability there could be missed."]}, "run_times": {"this_property": ["r²SCAN single point, 2 runs (5 atoms): 10 s (5×5×5 k-mesh) and 19 s (864 k-points) on 4 vCPUs (Intel Xeon).", "r²SCAN relaxation (5 atoms, 432 k-points, 2 steps): 7 s on 4 vCPUs (AMD EPYC).", "r²SCAN DFPT electron–phonon coupling with its ground state, Boltzmann resistivity and Eliashberg equations (5 atoms, 432 k-points, 16-point q-mesh, 8,192-point fine k- and q-mesh): 76 min on 60 vCPUs (Intel Xeon).", "Together these used 76 vCPU-hours."]}}